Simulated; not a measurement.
{"series": "Responses to fields and strains: Fluorite oxides with 2 Eu on cation sites and 1 anion vacancy, in a cell of 32 formula units, stress-free", "what_changes": "the host", "about": "These values are gathered from the members' own records, and the series may have further members that aren't given here. A pair of members is compared in the methods that have both. The methods disagree on it if two put it in opposite orders, each by more than any stated margin, and it's otherwise too close to tell if one is within that margin. Signs are counted likewise. A percentage is null where the mean size is within the margin. Agreement between methods doesn't show that they're right.", "quantities": [{"quantity": "the polar phase's mean static permittivity", "methods_and_checks": ["DFT, for one domain at 0 K, from structures that the learned potential PET-MAD proposed. Each functional has its own relaxations. Against measurements, the static permittivity of stress-free cells in r²SCAN+rVV10 had errors of −31 to +145% (8 values) in HfO2 and its alloys and −11 to +27% (6 values) in ZrO2 and its alloys."], "members": [{"member": "Hf0.5Zr0.5O2", "r²SCAN+rVV10": 23.2, "r²SCAN": 23.9, "PBEsol": 24.5, "LDA": 23.1, "HSE06": 23.1}, {"member": "HfO2", "r²SCAN+rVV10": 21.3, "r²SCAN": 22.0, "PBEsol": 22.7, "LDA": 21.5, "HSE06": 21.3}, {"member": "ZrO2", "r²SCAN+rVV10": 27.2, "r²SCAN": 27.6, "PBEsol": 28.1, "LDA": 29.4, "HSE06": 26.5}], "agreement": {"margin": 0.3, "all methods": {"on_each_member's_sign": {"agree": 3, "disagree": 0}, "on_each_pair's_order": {"agree": 3, "disagree": 0}}, "r²SCAN against r²SCAN+rVV10": {"on_each_member's_sign": {"agree": 3, "disagree": 0}, "on_each_pair's_order": {"agree": 3, "disagree": 0}, "mean_difference": 0.6, "mean_absolute_difference_as_percent_of_the_mean_size": 2.5, "mean_absolute_difference_in_changes_between_members_as_percent_of_their_mean_size": 5.1}, "PBEsol against r²SCAN+rVV10": {"on_each_member's_sign": {"agree": 3, "disagree": 0}, "on_each_pair's_order": {"agree": 3, "disagree": 0}, "mean_difference": 1.2, "mean_absolute_difference_as_percent_of_the_mean_size": 5.0, "mean_absolute_difference_in_changes_between_members_as_percent_of_their_mean_size": 8.5}, "LDA against r²SCAN+rVV10": {"on_each_member's_sign": {"agree": 3, "disagree": 0}, "on_each_pair's_order": {"agree": 3, "disagree": 0}, "mean_difference": 0.767, "mean_absolute_difference_as_percent_of_the_mean_size": 3.5, "mean_absolute_difference_in_changes_between_members_as_percent_of_their_mean_size": 39.0}, "HSE06 against r²SCAN+rVV10": {"on_each_member's_sign": {"agree": 3, "disagree": 0}, "on_each_pair's_order": {"agree": 3, "disagree": 0}, "mean_difference": -0.267, "mean_absolute_difference_as_percent_of_the_mean_size": 1.1, "mean_absolute_difference_in_changes_between_members_as_percent_of_their_mean_size": 11.9}}}, {"quantity": "the polar phase's e33, in C/m²", "methods_and_checks": ["DFT, for one domain at 0 K, from structures that the learned potential PET-MAD proposed. Each functional has its own relaxations. Signs are for an axis along the polarisation, as counted from the fluorite structure. This quantity wasn't checked against measurements in HfO2 or ZrO2."], "members": [{"member": "Hf0.5Zr0.5O2", "r²SCAN+rVV10": -1.55, "r²SCAN": -1.37, "PBEsol": -1.43, "LDA": -1.64, "HSE06": -1.3}, {"member": "HfO2", "r²SCAN+rVV10": -1.45, "r²SCAN": -1.32, "PBEsol": -1.35, "LDA": -1.5, "HSE06": -1.3}, {"member": "ZrO2", "r²SCAN+rVV10": -1.2, "r²SCAN": -0.99, "PBEsol": -1.11, "LDA": -1.14, "HSE06": -0.83}], "agreement": {"margin": 0.015, "all methods": {"on_each_member's_sign": {"agree": 3, "disagree": 0}, "on_each_pair's_order": {"agree": 2, "disagree": 0, "too_close_to_tell": 1}}, "r²SCAN against r²SCAN+rVV10": {"on_each_member's_sign": {"agree": 3, "disagree": 0}, "on_each_pair's_order": {"agree": 3, "disagree": 0}, "mean_difference": 0.173, "mean_absolute_difference_as_percent_of_the_mean_size": 12.4, "mean_absolute_difference_in_changes_between_members_as_percent_of_their_mean_size": 22.9}, "PBEsol against r²SCAN+rVV10": {"on_each_member's_sign": {"agree": 3, "disagree": 0}, "on_each_pair's_order": {"agree": 3, "disagree": 0}, "mean_difference": 0.103, "mean_absolute_difference_as_percent_of_the_mean_size": 7.4, "mean_absolute_difference_in_changes_between_members_as_percent_of_their_mean_size": 8.6}, "LDA against r²SCAN+rVV10": {"on_each_member's_sign": {"agree": 3, "disagree": 0}, "on_each_pair's_order": {"agree": 3, "disagree": 0}, "mean_difference": -0.0267, "mean_absolute_difference_as_percent_of_the_mean_size": 4.8, "mean_absolute_difference_in_changes_between_members_as_percent_of_their_mean_size": 42.9}, "HSE06 against r²SCAN+rVV10": {"on_each_member's_sign": {"agree": 3, "disagree": 0}, "on_each_pair's_order": {"agree": 2, "disagree": 0, "too_close_to_tell": 1}, "mean_difference": 0.257, "mean_absolute_difference_as_percent_of_the_mean_size": 18.3, "mean_absolute_difference_in_changes_between_members_as_percent_of_their_mean_size": 62.9}}}, {"quantity": "the polar phase's d33 with its plane clamped, in pm/V", "methods_and_checks": ["DFT, for one domain at 0 K, from structures that the learned potential PET-MAD proposed. Each functional has its own relaxations. Signs are for an axis along the polarisation, as counted from the fluorite structure. This quantity wasn't checked against measurements in HfO2 or ZrO2."], "members": [{"member": "Hf0.5Zr0.5O2", "r²SCAN+rVV10": -4.29, "r²SCAN": -3.72, "PBEsol": -4.05, "LDA": -4.5, "HSE06": -3.4}, {"member": "HfO2", "r²SCAN+rVV10": -3.83, "r²SCAN": -3.44, "PBEsol": -3.7, "LDA": -3.96, "HSE06": -3.33}, {"member": "ZrO2", "r²SCAN+rVV10": -3.21, "r²SCAN": -2.64, "PBEsol": -3.08, "LDA": -3.03, "HSE06": -2.12}], "agreement": {"margin": 0.05, "all methods": {"on_each_member's_sign": {"agree": 3, "disagree": 0}, "on_each_pair's_order": {"agree": 3, "disagree": 0}}, "r²SCAN against r²SCAN+rVV10": {"on_each_member's_sign": {"agree": 3, "disagree": 0}, "on_each_pair's_order": {"agree": 3, "disagree": 0}, "mean_difference": 0.51, "mean_absolute_difference_as_percent_of_the_mean_size": 13.5, "mean_absolute_difference_in_changes_between_members_as_percent_of_their_mean_size": 16.7}, "PBEsol against r²SCAN+rVV10": {"on_each_member's_sign": {"agree": 3, "disagree": 0}, "on_each_pair's_order": {"agree": 3, "disagree": 0}, "mean_difference": 0.167, "mean_absolute_difference_as_percent_of_the_mean_size": 4.4, "mean_absolute_difference_in_changes_between_members_as_percent_of_their_mean_size": 10.2}, "LDA against r²SCAN+rVV10": {"on_each_member's_sign": {"agree": 3, "disagree": 0}, "on_each_pair's_order": {"agree": 3, "disagree": 0}, "mean_difference": -0.0533, "mean_absolute_difference_as_percent_of_the_mean_size": 4.6, "mean_absolute_difference_in_changes_between_members_as_percent_of_their_mean_size": 36.1}, "HSE06 against r²SCAN+rVV10": {"on_each_member's_sign": {"agree": 3, "disagree": 0}, "on_each_pair's_order": {"agree": 3, "disagree": 0}, "mean_difference": 0.827, "mean_absolute_difference_as_percent_of_the_mean_size": 21.9, "mean_absolute_difference_in_changes_between_members_as_percent_of_their_mean_size": 54.6}}}, {"quantity": "the tetragonal phase's mean static permittivity", "methods_and_checks": ["DFT, for one domain at 0 K, from structures that the learned potential PET-MAD proposed. Each functional has its own relaxations. Against measurements, the static permittivity of stress-free cells in r²SCAN+rVV10 had errors of −31 to +145% (8 values) in HfO2 and its alloys and −11 to +27% (6 values) in ZrO2 and its alloys."], "members": [{"member": "Hf0.5Zr0.5O2", "note": "In r²SCAN and HSE06 the tetragonal cell has distorted with the cell's own period, and only 50% of the Hf and Zr that could have eight bonds keep them. That can halve its permittivity. The other methods are in a less distorted form.", "r²SCAN+rVV10": 41.9, "r²SCAN": 40.5, "PBEsol": 45.2, "LDA": 59.0, "HSE06": 37.0}, {"member": "HfO2", "note": "In every method the tetragonal cell has distorted with the cell's own period, and only 34 to 65% of the Hf and Zr that could have eight bonds keep them. That can halve its permittivity. In r²SCAN+rVV10 the tetragonal cell would deform if it were wholly free, so its permittivity is only that of a held cell. The other methods weren't tested for that.", "PBEsol": 54.8, "LDA": 37.9, "HSE06": 34.8}, {"member": "ZrO2", "r²SCAN+rVV10": 41.8, "r²SCAN": 48.1, "PBEsol": 44.0, "LDA": 36.0, "HSE06": 45.0}]}, {"quantity": "the monoclinic phase's mean static permittivity", "methods_and_checks": ["DFT, for one domain at 0 K, from structures that the learned potential PET-MAD proposed. Each functional has its own relaxations. Against measurements, the static permittivity of stress-free cells in r²SCAN+rVV10 had errors of −31 to +145% (8 values) in HfO2 and its alloys and −11 to +27% (6 values) in ZrO2 and its alloys."], "members": [{"member": "Hf0.5Zr0.5O2", "r²SCAN+rVV10": 18.4, "r²SCAN": 18.8, "PBEsol": 19.3, "LDA": 18.3, "HSE06": 18.1}, {"member": "HfO2", "r²SCAN+rVV10": 17.2, "r²SCAN": 17.6, "PBEsol": 18.1, "LDA": 17.3, "HSE06": 17.0}, {"member": "ZrO2", "r²SCAN+rVV10": 19.5, "r²SCAN": 20.0, "PBEsol": 20.4, "LDA": 19.2, "HSE06": 19.2}], "agreement": {"margin": 0.2, "all methods": {"on_each_member's_sign": {"agree": 3, "disagree": 0}, "on_each_pair's_order": {"agree": 3, "disagree": 0}}, "r²SCAN against r²SCAN+rVV10": {"on_each_member's_sign": {"agree": 3, "disagree": 0}, "on_each_pair's_order": {"agree": 3, "disagree": 0}, "mean_difference": 0.433, "mean_absolute_difference_as_percent_of_the_mean_size": 2.4, "mean_absolute_difference_in_changes_between_members_as_percent_of_their_mean_size": 4.3}, "PBEsol against r²SCAN+rVV10": {"on_each_member's_sign": {"agree": 3, "disagree": 0}, "on_each_pair's_order": {"agree": 3, "disagree": 0}, "mean_difference": 0.9, "mean_absolute_difference_as_percent_of_the_mean_size": 4.9, "mean_absolute_difference_in_changes_between_members_as_percent_of_their_mean_size": 0.0}, "LDA against r²SCAN+rVV10": {"on_each_member's_sign": {"agree": 3, "disagree": 0}, "on_each_pair's_order": {"agree": 3, "disagree": 0}, "mean_difference": -0.1, "mean_absolute_difference_as_percent_of_the_mean_size": 0.9, "mean_absolute_difference_in_changes_between_members_as_percent_of_their_mean_size": 17.4}, "HSE06 against r²SCAN+rVV10": {"on_each_member's_sign": {"agree": 3, "disagree": 0}, "on_each_pair's_order": {"agree": 3, "disagree": 0}, "mean_difference": -0.267, "mean_absolute_difference_as_percent_of_the_mean_size": 1.5, "mean_absolute_difference_in_changes_between_members_as_percent_of_their_mean_size": 4.3}}}]}